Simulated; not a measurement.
{"formula": "SrF2", "space_group": "Fm-3m", "property": "the elastic constants, and the bulk, shear and Young's moduli", "method": {"name": "small strains, starting from the crystal as relaxed in AM05", "program": "VASP 6.6.1", "run_in": "AM05", "as_run": ["VASP strained the relaxed crystal, in AM05."], "in_general": "The cell is strained slightly along each independent direction, its atoms are relaxed, and the elastic constants are read from the stresses, in the ground state's own method and magnetic order. The moduli are Hill's means for a dense polycrystal at 0 K. They say how a perfect crystal gives at first, and nothing of when it yields or breaks. Our DFT code, VASP or ABINIT gives the forces and stresses, and our own scripts fit the constants to them. Outside our DFT code they also relax the atoms, and they correct VASP's stress for its cutoff."}, "notes": ["VASP strained the relaxed crystal, in AM05."], "structure": {"cell": {"a": 5.795}, "sites": [["Sr", "4a", 0, 0, 0], ["F", "8c", 0.25, 0.25, 0.25]], "relaxed_in": "AM05", "starting_structure": "a measured one from the Crystallography Open Database"}, "values": {"bulk_modulus_in_GPa": 68, "shear_modulus_in_GPa": 34, "Young's_modulus_in_GPa": 88}, "notes_on_the_results": {"notes": ["Elastic constants in GPa (atoms relaxed under strains of about 1%): C₁₁ = 121, C₁₂ = 41.8, C₄₄ = 31.1.", "A polycrystal, by Hill's mean: bulk modulus 68.3 GPa, shear modulus 34.3 GPa, Young's modulus 88.2 GPa, Poisson's ratio 0.28."]}, "run_times": {"this_calculation": ["The learned potential PET-OMat, finite-difference Hessian to precondition DFT's relaxation, 2 runs (3 atoms): 8 s each on 4 vCPUs (AMD EPYC).", "VASP, AM05 relaxation in a fixed cell for the elastic constants, 2 runs (3 atoms, 7×7×7 k-mesh): 31 s (2 steps) and 47 s (3 steps) on 16 vCPUs (AMD EPYC).", "Together these used 22 vCPU-minutes."]}}